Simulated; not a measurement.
{"formula": "Ba2TbReO6", "space_group": "Fm-3m", "property": "orbital make-up of the electronic states", "method": {"name": "r²SCAN, with Löwdin's projections of the states", "program": "our DFT code", "known_error": "In our tests on 61 crystals, our DFT code and VASP agreed within 0.05 eV on a centre and 1 point on a share nine times in ten, but another choice of orbitals often changes a share by 10 to 60% of itself, and typically moves a centre by 0.1 eV, or by 0.3 for an early metal's d and 0.7 for a metal's p."}, "notes": ["Our DFT code projects the states on free atoms' orbitals, made orthogonal by Löwdin's method, and our own script averages over energy, so counts and shares are approximate.", "A shell's centre is the mean energy of the middle 80% of its filled states, over all its element's atoms, and its marks are the means around their 10% and 90% points. Its count includes its share of the bonds, so a formally empty shell has one too.", "What a shell has below the lowest energy that is counted, as in the 2s bands of N, O and F, is left out, so its count can be short.", "Energies are from the Fermi level, and states are counted down to −12 eV, or −17 for Ba 5p. A shell may have gaps between its marks, so its centre is a mean and needn't be a level. Weight in a distant band can pull a mark far out, and the centre too.", "Densities of states are of both spins, and are converged to about 5%, except beside narrow peaks and in dips. Those at the Fermi level are averaged over about 0.1 eV, so beside a steep edge they take in its tail.", "The rest of the states lies in shells that aren't named, such as most elements' outer s, or in no orbital, as between the atoms. Most metals' empty p shells aren't projected on, so their neighbours' counts and shares take in part of that weight.", "The empty d shell of Ba is projected on for the shares, and not for the counts.", "The d shells of Ba and Tb are wide enough to take in part of the neighbours' states, so their weight in the filled states and at the Fermi level can be too high.", "These states are calculated without spin–orbit coupling, which would split Ba 5p and Re 5d.", "The remaining notes are on the crystal's structure and ground state.", "Tb is calculated as trivalent, with its 4f electrons held in the core, so their moment and levels are left out. Its PAW file is pslibrary's, regenerated with an added f projector that was set by agreement with VASP.", "Without a U, r²SCAN can turn an insulating oxide or halide with moments into a metal.", "The ground state's values with spin–orbit coupling are our DFT code's without it, plus the changes that VASP finds in r²SCAN, since our DFT code can't add it with our PAW files that hold 4f electrons in the core.", "The magnetic orders were compared without spin–orbit coupling, which is strong on Re, and can change which is lowest.", "r²SCAN can give a metal moments that are too large, or that the real one lacks, and can choose the wrong order."], "caution": "The crystal's structure or ground state is in some doubt; see the notes after the results.", "structure": {"cell": {"a": 8.405}, "sites": [["Ba", "8c", 0.25, 0.25, 0.25], ["Tb", "4a", 0, 0, 0], ["Re", "4b", 0.5, 0.5, 0.5], ["O", "24e", 0.2665, 0, 0]], "relaxed_in": "r²SCAN", "starting_structure": "a calculated one from the Open Quantum Materials Database"}, "values": {"filled_shells": {"Ba 5p": {"electrons_per_atom": 5.9, "centre_eV": -13.28, "lower_mark_eV": -13.5, "upper_mark_eV": -12.6}, "Tb 5d": {"electrons_per_atom": 1.4, "centre_eV": -4.75, "lower_mark_eV": -7.0, "upper_mark_eV": -1.5}, "Re 5d": {"electrons_per_atom": 4.3, "centre_eV": -5.01, "lower_mark_eV": -7.0, "upper_mark_eV": -0.2}, "O 2p": {"electrons_per_atom": 5.0, "centre_eV": -4.43, "lower_mark_eV": -6.6, "upper_mark_eV": -3.0}}, "states_at_the_fermi_level_per_eV_per_atom": 0.41, "mean_states_per_eV_per_atom_in_ranges_from_the_fermi_level": {"−1.5 to 0 eV": 0.13, "−0.3 to 0 eV": 0.34, "0 to 0.3 eV": 0.33, "0 to 1.5 eV": 0.21}, "shares_at_the_fermi_level_percent": {"Re 5d": 57, "O 2p": 33, "Ba 5d": 4, "Tb 5d": 2, "the rest": 3}, "states_at_the_fermi_level_per_eV_per_atom_of_its_element": {"Ba 5d": 0.082, "Tb 5d": 0.096, "Re 5d": 2.34, "O 2p": 0.23}}, "ground_state": {"method": "r²SCAN", "program": "our DFT code", "energy_above_hull_meV_per_atom": 0, "magnetic_order_without_4f_moments": "antiferromagnetic"}, "notes_on_the_results": {"notes": ["Within 1.5 eV of the Fermi level the density of states, per eV and atom and averaged over about 0.1 eV, is highest (0.48) at +0.10 eV. It stays above half of that from −0.53 to +0.23 eV. Unaveraged, it is under 0.002, as in a gap or a very light band, from about −2.62 to −0.62 eV.", "The remaining notes are on the crystal's structure and ground state.", "The Re ions lie on a symmetry axis and, by a rough count from the net moment, may have their d level partly filled. Uniform strains that split it led to no clearly lower state, but no run started from a Jahn–Teller distortion that alternates from ion to ion. So r²SCAN could have missed a gap that needs such a distortion, or an order of the orbitals or charges.", "Spin–orbit coupling takes the ground state's density of states at the Fermi level from 0.41 to 0.29 per eV per atom."]}, "run_times": {"this_property": ["Our DFT code, r²SCAN single point with density of states, 2 runs (20 atoms, 7×7×7 k-mesh, 13×13×13 k-mesh for the density of states, spin-polarised): 2.2 to 2.3 min each on 16 vCPUs (AMD EPYC).", "Of these, the runs added for the analysis of the shells (methods run: r²SCAN) used 37 vCPU-minutes.", "Of these, the runs added for the analysis of the Fermi level (methods run: r²SCAN) used 35 vCPU-minutes.", "A calculation may also rest on runs that weren't added for it."]}}